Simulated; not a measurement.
{"formula": "SiC", "space_group": "R3m", "property": "spin–orbit splittings at the band edges", "method": {"name": "r²SCAN with spin–orbit coupling", "program": "dft", "known_error": "In our tests on 11 semiconductors with no atom heavier than tellurium, r²SCAN's split-off energies were typically 5% under the measured ones (in Carrier and Wei, arXiv:cond-mat/0403409), while its gaps are usually too narrow, and its spin splittings have had only one test against measurement (Sakano et al., arXiv:1205.3005)."}, "notes": ["The bands, and so the gap, were made self-consistent with spin–orbit coupling, with no atom moved.", "Coordinates of k are in the reciprocal axes of the conventional cell.", "The remaining notes are on the crystal's structure and ground state.", "A crystal with this formula and space group has been made, but this one began from another, predicted structure, and needn't have the same arrangement of atoms.", "The gap in r²SCAN is typically 20 to 30% too narrow, by our tests."], "values": {"r²SCAN_gap_without_the_coupling_eV": 2.33, "r²SCAN_gap_with_the_coupling_eV": 2.33, "valence_top_at": "Γ", "conduction_bottom_at": "zone-boundary point k = (0, 0.5, 1)", "valence_spin_splitting_meV": 0, "valence_spin_splitting_coefficient_α_eV_Å": "under 0.05", "conduction_spin_splitting_meV": 0, "conduction_spin_splitting_coefficient_α_eV_Å": "under 0.05"}, "measured": ["Measured on SiC (α (hexagonal), P63mc): band gap 3.0 eV.", "Measured on SiC (phase not stated): band gap 2.86 eV (single crystal, 300 K, optical absorption).", "Measured on SiC (4H, P63mc): band gap 3.27 eV (indirect)."], "structure": {"cell": {"a": 3.078, "c": 188.875}, "sites": [["Si", "3a", 0, 0, 0], ["Si", "3a", 0, 0, 0.0267], ["Si", "3a", 0, 0, 0.0534], ["Si", "3a", 0, 0, 0.08], ["Si", "3a", 0, 0, 0.1333], ["Si", "3a", 0, 0, 0.1733], ["Si", "3a", 0, 0, 0.2133], ["Si", "3a", 0, 0, 0.2666], ["Si", "3a", 0, 0, 0.2933], ["Si", "3a", 0, 0, 0.32], ["Si", "3a", 0, 0, 0.3734], ["Si", "3a", 0, 0, 0.4267], ["Si", "3a", 0, 0, 0.4533], ["Si", "3a", 0, 0, 0.48], ["Si", "3a", 0, 0, 0.5333], ["Si", "3a", 0, 0, 0.56], ["Si", "3a", 0, 0, 0.5867], ["Si", "3a", 0, 0, 0.64], ["Si", "3a", 0, 0, 0.68], ["Si", "3a", 0, 0, 0.7334], ["Si", "3a", 0, 0, 0.7733], ["Si", "3a", 0, 0, 0.8267], ["Si", "3a", 0, 0, 0.8533], ["Si", "3a", 0, 0, 0.9067], ["Si", "3a", 0, 0, 0.9467], ["C", "3a", 0, 0, 0.01], ["C", "3a", 0, 0, 0.0367], ["C", "3a", 0, 0, 0.0633], ["C", "3a", 0, 0, 0.09], ["C", "3a", 0, 0, 0.1434], ["C", "3a", 0, 0, 0.1834], ["C", "3a", 0, 0, 0.2233], ["C", "3a", 0, 0, 0.2766], ["C", "3a", 0, 0, 0.3033], ["C", "3a", 0, 0, 0.33], ["C", "3a", 0, 0, 0.3834], ["C", "3a", 0, 0, 0.4367], ["C", "3a", 0, 0, 0.4633], ["C", "3a", 0, 0, 0.49], ["C", "3a", 0, 0, 0.5433], ["C", "3a", 0, 0, 0.57], ["C", "3a", 0, 0, 0.5967], ["C", "3a", 0, 0, 0.65], ["C", "3a", 0, 0, 0.69], ["C", "3a", 0, 0, 0.7434], ["C", "3a", 0, 0, 0.7834], ["C", "3a", 0, 0, 0.8367], ["C", "3a", 0, 0, 0.8633], ["C", "3a", 0, 0, 0.9167], ["C", "3a", 0, 0, 0.9567]], "relaxed_in": "r²SCAN", "starting_structure": "a calculated one from the Materials Project"}, "ground_state": {"method": "r²SCAN", "program": "dft", "energy_above_hull_meV_per_atom": 0, "magnetic_order": "none"}, "notes_on_the_results": {"notes": ["Without the coupling, neither edge is a threefold level that lies clear of the other bands, so no split-off energy is given.", "Spins at the valence edge: the band's two branches lie within 1 meV of each other. Near Γ they have no splitting that is linear in k, or one with a coefficient under 0.05 eV Å.", "Spins at the conduction edge: the band's two branches lie within 1 meV of each other. Near the zone-boundary point k = (0, 0.5, 1) they have no splitting that is linear in k, or one with a coefficient under 0.05 eV Å. The fit gives about 0.009, which is too small to be resolved here."]}, "run_times": {"this_property": ["r²SCAN+SOC single point with band energies (50 atoms, 64 k-points, with a search for the band edges over many further k-points): 3.5 min on 16 vCPUs (Intel Xeon)."]}}